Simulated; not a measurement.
{"formula": "K6MgO4", "space_group": "P6_3mc", "property": "band gap under pressure", "method": {"name": "r²SCAN, from cells of slightly less and more volume with the shape and atoms relaxed, at 0 K", "program": "dft", "known_error": "In our tests of r²SCAN on nine mostly stiff crystals without moments, the gap's dE/d ln V was on average 1.0 eV from the measured one and its dE/dP 7 meV per GPa, though a soft crystal's error per GPa can be many times that."}, "notes": ["The remaining notes are on the crystal's structure and ground state.", "The gap in r²SCAN is typically 20 to 30% too narrow, by our tests."], "structure": {"cell": {"a": 8.451, "c": 6.571}, "sites": [["K", "6c", 0.1444, 0.8556, 0], ["K", "6c", 0.4645, 0.5355, 0.322], ["Mg", "2b", "1/3", "2/3", 0.717], ["O", "2b", "1/3", "2/3", 0.0219], ["O", "6c", 0.2016, 0.7984, 0.6172]], "relaxed_in": "r²SCAN", "starting_structure": "a calculated one from the Materials Project"}, "values": {"gap_slope_with_pressure_meV_per_GPa": 88.0, "gap_slope_with_log_volume_eV": -3.44, "least_direct_gap_slope_with_log_volume_eV": -3.44, "hydrostatic_bulk_modulus_GPa": 39.1}, "ground_state": {"method": "r²SCAN", "program": "dft", "energy_above_hull_meV_per_atom": 0, "band_gap_eV": 2.24, "magnetic_order": "none"}, "notes_on_the_results": {"notes": ["With 2% less and more volume (steps of 0.02 in ln V), and the shape and atoms relaxed, the pressure changes by +0.82 and −0.74 GPa, which is a bulk modulus of 39.1 GPa. Each 1% of volume changes a by 0.35% and c by 0.31%.", "The r²SCAN gap changes by +69 meV when squeezed and by −68 meV when stretched, so dE/d ln V is −3.44 eV and dE/dP is 88.0 meV per GPa.", "The gap stays direct, so the least direct gap has nearly the same slope."]}, "run_times": {"this_property": ["r²SCAN relaxation in a fixed cell, 7 runs (22 atoms, 150 k-points): from 15 s (2 steps) to 35 s (4 steps) on 16 vCPUs (AMD EPYC), summing to 2.6 min.", "r²SCAN single point with band energies, 3 runs (22 atoms, 36 k-points, bands at 28 k-points): 14 to 16 s each on 16 vCPUs (AMD EPYC), summing to 45 s.", "Together these used 53 vCPU-minutes."]}}